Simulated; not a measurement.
{"film": "amorphous In–Ga–Zn oxide (In:Ga:Zn = 1:2:1)", "defect": "one H in an oxygen vacancy", "method": "Plane-wave PAW DFT in VASP 6.6.1, with the potentials In_d, Ga_d_GW, Zn, O and H, at 450 eV, in a periodic amorphous cell of about 72 metal atoms, made self-consistent at the one k-point (¼, ¼, ¼). Each run begins with a rough one in PBEsol, which in a charged cell gives a BRMIX warning, as it starts from neutral atoms. Every run is a single point at a structure that r²SCAN relaxed in our DFT code, in a cell that a learned potential had quenched. A defect's structure is a minimum from a search about one site. It needn't be the lowest there, nor its charge the stable one. The cell has one defect for about 100 O, and a uniform background cancels any charge. Its O are matched to the perfect film's by the least movement, which also names any vacant site, and a distance from the defect is from the nearest of that site and its H. r²SCAN and LAK are meta-GGAs, and HSE06 is a screened hybrid. A quadrupole coupling, as NMR sees it, is C_Q = eQV_zz/h, where V_zz is the largest principal value in size of the electric field gradient at the nucleus, with the atoms at rest and no spin. η is that tensor's asymmetry, from 0 to 1, and near 1 the sign of C_Q means little. Q is 2.85783 for ²H, −25.58 for ¹⁷O, 772 for ¹¹⁵In, 107 for ⁷¹Ga and 122 for ⁶⁷Zn, in mb (Pyykkö, Mol. Phys. 116, 1328, 2018), the last good to 8%. The cores are frozen, so their polarisation is left out. The atoms described are any H, any hydroxyl's O, the nearest metal to any H on metal and, where electrons are trapped, the nearby metal or pair of metals whose spheres gain most s electrons in r²SCAN. Beside an H, those must also match the metals that hold the electrons in our DFT code. If that leaves no O or no metal, the most changed one is added, which is that within 4 Å whose 1s level the defect moves most, up or down. In, Ga and Zn count as bonded to O within 2.65, 2.35 and 2.5 Å, and to H within 2.45, 2.2 and 2.25, and H to O within 1.3.", "film's_making": "The film is modelled by 8 cubic, periodic and stoichiometric cells of 171 atoms, with no surface and no hydrogen of their own. A learned potential cooled each from a melt, at 10 K/ps from 1,900 to 700 K, at no pressure. r²SCAN relaxed the cells to zero pressure, though a cube keeps a shear stress of about 1 GPa, and aged them: it put a vacancy (neutral, and +2) or a proton at each O, or a hydride beside each metal atom, relaxed, undid that and relaxed again, and kept any form that was over 0.04 eV lower with no O–O or metal–metal bond. A wider search can still find lower ones. A sputtered or ALD film isn't made so, and its structure may differ.", "known_errors": "Against PySCF's r²SCAN with all electrons in 11 small molecules, the gradients at In, Ga and Zn were on average 10 to 12% too small with the usual potentials, and 2 to 4% with semicore ones, which free the next s and p shells. With either they were about 4% too small at O, and 3% too large at H. In four cells of amorphous InGaZnO₄, semicore potentials raised In's by 10%, Ga's by 9% and Zn's by 4%. No value here is corrected for that. In five defects' cells with the usual potentials, a cutoff of 600 eV or four k-points moved an element's in r²SCAN by under 1% on average. No larger cell was tried, and no second code has repeated a film.", "lab_check": "Against seven measured couplings of Zn, Ga and O in crystalline oxides and hydroxides, r²SCAN's median miss was 20%, which misses our bar of 15%, LAK's 20% and HSE06's 18%. r²SCAN's were 20 to 26% too small at three Ga, 43% at the one Zn, and up to 17% too large at three O. With semicore potentials, which we tried afterwards, its median miss was 18%. We found none at In or H, or in a film.", "series": "Quadrupole couplings: single H atoms in oxygen vacancies in amorphous In–Ga–Zn oxide (In:Ga:Zn = 1:2:1)", "cell": {"name": "cell 4, site 139", "atoms_with_no_defect": "In18 Ga36 Zn18 O99", "side_Å": 12.97, "film's_density_g/cm³": 5.66}, "charge": "−1", "hydrogen_is": "H on metal", "metals_about_the_vacant_site_in_the_perfect_film": "Ga3", "atoms_within_4_Å_of_the_defect_or_described_below,_by_their_numbers_in_this_cell,_xyz_in_Å": "the vacant site: -0.50 -1.80 0.45; H 170: 0.00 0.00 0.00; Ga 29: 0.47 0.49 1.40; In 10: -0.67 -2.48 -1.01; Zn 69: -0.50 -3.15 1.56; O 164: -1.89 0.49 1.57; O 124: -1.82 -2.16 2.60; In 12: -2.95 -1.25 1.05; O 146: 2.17 1.13 0.84; Ga 30: -0.46 0.97 -2.38; O 129: -0.65 -0.86 -2.52; O 110: -2.96 -1.87 -1.01; O 76: -1.53 2.05 -1.38; O 152: 1.34 1.33 -2.38; Zn 57: -2.51 1.71 0.17; O 102: 1.08 -0.51 2.83; O 134: -0.14 1.89 2.67; O 114: 1.07 -3.88 2.54; O 123: -1.89 -4.45 -1.13; O 95: 0.53 -3.64 -2.41; O 78: -1.33 -4.99 2.03; Ga 45: 2.30 2.93 0.52; Zn 71: 2.77 0.11 -2.64; O 94: 1.07 3.66 -0.68; Zn 58: -2.52 -5.17 0.63; Ga 18: 2.63 -3.95 1.51; O 125: 2.48 -4.32 -0.29", "about_this_form": ["Its H is bonded as at charge +1, and metals nearby trap the two further electrons. Except in Ga-rich films with no In, such forms nearly always lie over their site's form at +1 in HSE06, even with the Fermi level at the conduction edge."], "nuclei": [{"nucleus": "²H of atom 170", "is": "an H on metal", "neighbours_(and_how_many_O_each_metal_has)": "Ga at 1.55 Å (3 O); nearest O at 2.51 and 2.59 Å", "C_Q_MHz": {"r²SCAN": 0.08, "LAK": 0.083, "HSE06": 0.08}, "η": {"r²SCAN": 0.02, "LAK": 0.02, "HSE06": 0.02}}, {"nucleus": "¹⁷O of atom 164", "is": "the most changed O within 4 Å", "neighbours_(and_how_many_O_each_metal_has)": "Ga at 1.84 Å (5 O), Zn at 1.96 Å (4 O), In at 2.10 Å (5 O)", "from_the_defect_Å": 2.51, "in_the_perfect_film": "Ga at 1.91 Å (5 O), Ga at 1.94 Å (4 O), Zn at 2.04 Å (4 O), In at 2.14 Å (6 O)", "moved_from_there_Å": 0.13, "in_the_perfect_film_in_r²SCAN": {"C_Q_MHz": -2.71, "η": 0.43}, "C_Q_MHz": {"r²SCAN": 2.88, "LAK": 2.77, "HSE06": 2.93}, "η": {"r²SCAN": 0.87, "LAK": 0.86, "HSE06": 0.93}}, {"nucleus": "⁷¹Ga of atom 29", "is": "the nearest metal to an H on metal", "neighbours": "O at 1.86, 1.90 and 1.98 Å; H at 1.55 Å; nearest metal Zn at 2.86 Å", "from_the_defect_Å": 1.55, "in_the_perfect_film": "O at 1.82, 1.83, 1.91 and 1.94 Å; nearest metal Zn at 3.16 Å", "moved_from_there_Å": 0.8, "in_the_perfect_film_in_r²SCAN": {"C_Q_MHz": 17.7, "η": 0.37}, "C_Q_MHz": {"r²SCAN": -34.2, "LAK": -34.2, "HSE06": -35.1}, "η": {"r²SCAN": 0.31, "LAK": 0.29, "HSE06": 0.3}}, {"nucleus": "¹¹⁵In of atom 10", "is": "a metal with a share of the trapped electrons", "neighbours": "O at 2.18, 2.22, 2.32 and 2.38 Å; nearest metal Zn at 2.67 Å", "from_the_defect_Å": 1.62, "in_the_perfect_film": "O at 2.06, 2.11, 2.14, 2.19, 2.22 and 2.42 Å; nearest metal Ga at 3.12 Å", "moved_from_there_Å": 0.62, "s_electrons_gained_in_r²SCAN": 0.19, "in_the_perfect_film_in_r²SCAN": {"C_Q_MHz": 205, "η": 0.4}, "C_Q_MHz": {"r²SCAN": -291, "LAK": -302, "HSE06": -310}, "η": {"r²SCAN": 0.43, "LAK": 0.41, "HSE06": 0.43}}, {"nucleus": "⁶⁷Zn of atom 69", "is": "a metal with a share of the trapped electrons", "neighbours": "O at 1.95, 1.99 and 2.07 Å; nearest metal In at 2.67 Å", "from_the_defect_Å": 1.75, "in_the_perfect_film": "O at 1.93, 1.95, 1.96 and 2.00 Å; nearest metal Zn at 2.93 Å", "moved_from_there_Å": 0.24, "s_electrons_gained_in_r²SCAN": 0.05, "in_the_perfect_film_in_r²SCAN": {"C_Q_MHz": 27.9, "η": 0.52}, "C_Q_MHz": {"r²SCAN": 16.7, "LAK": 17.4, "HSE06": 17.3}, "η": {"r²SCAN": 0.27, "LAK": 0.24, "HSE06": 0.26}}], "other_atoms_within_4_Å": {"columns": "the atom (and its neighbours), its distance from the defect in Å, C_Q in MHz in the perfect film in r²SCAN, the same here in r²SCAN, LAK and HSE06, and η here in r²SCAN", "rows": ["O 124 (InGaZn) 2.55 4.42 5.18 4.85 5.37 0.92", "In 12 (5 O, was 6 O) 2.58 205 143 141 151 0.55", "O 146 (Ga2Zn, was Ga3) 2.59 5.79 4.71 4.38 4.89 0.36", "Ga 30 (4 O, was 5 O) 2.62 -25.0 -13.6 -13.7 -14.2 0.81", "O 129 (InGa2) 2.74 4.37 5.24 4.84 5.48 0.11", "O 110 (In3Ga) 2.86 1.44 -2.48 2.34 -2.57 0.99", "O 76 (GaZn2) 2.91 4.03 3.83 3.56 3.97 0.80", "O 152 (Ga2Zn) 3.04 5.57 5.59 5.16 5.78 0.26", "Zn 57 (4 O) 3.05 25.5 28.3 28.8 28.8 0.34", "O 102 (Ga2Zn) 3.08 -5.50 -4.46 -4.24 -4.63 0.79", "O 134 (Ga3Zn, was Ga2Zn) 3.27 3.16 2.59 2.53 2.70 0.67", "O 114 (Ga2Zn2) 3.35 -3.80 -4.11 -4.00 -4.22 0.91", "O 123 (In3Zn) 3.38 -2.13 -2.38 -2.23 -2.51 0.85", "O 95 (In2Zn2) 3.56 2.88 3.59 3.41 3.68 0.09", "O 78 (Zn4) 3.66 -2.00 -2.35 -2.24 -2.41 0.59", "Ga 45 (4 O) 3.76 24.4 17.5 17.7 18.1 0.97", "Zn 71 (4 O) 3.83 -24.0 -27.2 -27.4 -28.6 0.39", "O 94 (Ga3) 3.87 6.04 6.12 5.76 6.31 0.57", "Zn 58 (4 O) 3.94 22.9 -23.5 -23.8 -24.4 0.90", "Ga 18 (4 O) 3.95 8.0 -8.4 -8.5 -8.7 0.24", "O 125 (Ga2Zn) 3.98 5.62 5.82 5.51 5.97 0.50"]}, "run_times": ["r²SCAN ground state, with core levels and field gradients, in VASP, 2 runs (171 atoms): 549 to 1,137 s each on 16 vCPUs (AMD EPYC, Intel Xeon).", "LAK ground state, with core levels and field gradients, in VASP (171 atoms): 871 s on 16 vCPUs (Intel Xeon).", "HSE06 ground state, with core levels and field gradients, in VASP (171 atoms): 3,331 s on 16 vCPUs (Intel Xeon)."]}